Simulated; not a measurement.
{"formula": "C13H24OS2", "space_group": "P2_1", "property": "electric field gradients and quadrupole couplings", "method": {"name": "r²SCAN+rVV10", "program": "dft", "known_error": "In our tests on 74 crystals, 83 quadrupole couplings of various elements lay typically 10% from the measured ones, and within 25% four times in five, though small ones can be far off."}, "notes": ["The gradients are for atoms at rest. Vzz is the tensor's principal value of largest size. A coupling is the size of eQVzz/h, for the isotope's tabulated quadrupole moment Q (Stone, IAEA, INDC(NDS)-0833, 2021). A site's number counts its element's sites in the structure's order.", "Our tests had no ²H. Where water or a CH₃, NH₃ or NH₄ group turns, a measured coupling is an average, and can be far smaller.", "The remaining notes are on the crystal's structure and ground state.", "In a crystal of molecules, the gap in r²SCAN+rVV10 was typically 35 to 45% narrower than by G₀W₀ in our tests."], "caution": "Some of these results are doubtful; see the notes after them.", "values": {"sites": {"C1": {"Vzz_1e21_V_per_m2": -0.67, "asymmetry": 0.55}, "C2": {"Vzz_1e21_V_per_m2": 0.43, "asymmetry": 0.34}, "C3": {"Vzz_1e21_V_per_m2": 0.51, "asymmetry": 0.3}, "C4": {"Vzz_1e21_V_per_m2": 2.71, "asymmetry": 0.3}, "C5": {"Vzz_1e21_V_per_m2": 1.08, "asymmetry": 0.24}, "C6": {"Vzz_1e21_V_per_m2": 0.57, "asymmetry": 0.86}, "C7": {"Vzz_1e21_V_per_m2": -1.06, "asymmetry": 0.95}, "C8": {"Vzz_1e21_V_per_m2": -2.13, "asymmetry": 0.86}, "C9": {"Vzz_1e21_V_per_m2": 1.85, "asymmetry": 0.24}, "C10": {"Vzz_1e21_V_per_m2": 0.26, "asymmetry": 0.78}, "C11": {"Vzz_1e21_V_per_m2": 0.4, "asymmetry": 0.44}, "C12": {"Vzz_1e21_V_per_m2": 0.97, "asymmetry": 0.44}, "C13": {"Vzz_1e21_V_per_m2": -0.79, "asymmetry": 0.67}, "H1": {"Vzz_1e21_V_per_m2": 2.8, "asymmetry": 0.02, "isotope": "2H", "quadrupole_coupling_size_MHz": 0.194, "highest_NQR_line_MHz": 0.146}, "H2": {"Vzz_1e21_V_per_m2": 2.67, "asymmetry": 0.03, "isotope": "2H", "quadrupole_coupling_size_MHz": 0.185, "highest_NQR_line_MHz": 0.14}, "H3": {"Vzz_1e21_V_per_m2": 2.79, "asymmetry": 0.03, "isotope": "2H", "quadrupole_coupling_size_MHz": 0.193, "highest_NQR_line_MHz": 0.146}, "H4": {"Vzz_1e21_V_per_m2": 2.79, "asymmetry": 0.03, "isotope": "2H", "quadrupole_coupling_size_MHz": 0.193, "highest_NQR_line_MHz": 0.146}, "H5": {"Vzz_1e21_V_per_m2": 2.72, "asymmetry": 0.03, "isotope": "2H", "quadrupole_coupling_size_MHz": 0.188, "highest_NQR_line_MHz": 0.142}, "H6": {"Vzz_1e21_V_per_m2": 2.8, "asymmetry": 0.03, "isotope": "2H", "quadrupole_coupling_size_MHz": 0.194, "highest_NQR_line_MHz": 0.147}, "H7": {"Vzz_1e21_V_per_m2": 2.65, "asymmetry": 0.04, "isotope": "2H", "quadrupole_coupling_size_MHz": 0.183, "highest_NQR_line_MHz": 0.139}, "H8": {"Vzz_1e21_V_per_m2": 2.72, "asymmetry": 0.03, "isotope": "2H", "quadrupole_coupling_size_MHz": 0.188, "highest_NQR_line_MHz": 0.142}, "H9": {"Vzz_1e21_V_per_m2": 2.82, "asymmetry": 0.03, "isotope": "2H", "quadrupole_coupling_size_MHz": 0.195, "highest_NQR_line_MHz": 0.147}, "H10": {"Vzz_1e21_V_per_m2": 2.78, "asymmetry": 0.03, "isotope": "2H", "quadrupole_coupling_size_MHz": 0.192, "highest_NQR_line_MHz": 0.145}, "H11": {"Vzz_1e21_V_per_m2": 2.77, "asymmetry": 0.03, "isotope": "2H", "quadrupole_coupling_size_MHz": 0.191, "highest_NQR_line_MHz": 0.145}, "H12": {"Vzz_1e21_V_per_m2": 2.65, "asymmetry": 0.04, "isotope": "2H", "quadrupole_coupling_size_MHz": 0.183, "highest_NQR_line_MHz": 0.139}, "H13": {"Vzz_1e21_V_per_m2": 2.67, "asymmetry": 0.02, "isotope": "2H", "quadrupole_coupling_size_MHz": 0.185, "highest_NQR_line_MHz": 0.14}, "H14": {"Vzz_1e21_V_per_m2": 2.57, "asymmetry": 0.03, "isotope": "2H", "quadrupole_coupling_size_MHz": 0.177, "highest_NQR_line_MHz": 0.135}, "H15": {"Vzz_1e21_V_per_m2": 2.79, "asymmetry": 0.03, "isotope": "2H", "quadrupole_coupling_size_MHz": 0.193, "highest_NQR_line_MHz": 0.146}, "H16": {"Vzz_1e21_V_per_m2": 2.75, "asymmetry": 0.03, "isotope": "2H", "quadrupole_coupling_size_MHz": 0.19, "highest_NQR_line_MHz": 0.144}, "H17": {"Vzz_1e21_V_per_m2": 2.65, "asymmetry": 0.02, "isotope": "2H", "quadrupole_coupling_size_MHz": 0.183, "highest_NQR_line_MHz": 0.138}, "H18": {"Vzz_1e21_V_per_m2": 2.81, "asymmetry": 0.04, "isotope": "2H", "quadrupole_coupling_size_MHz": 0.195, "highest_NQR_line_MHz": 0.148}, "H19": {"Vzz_1e21_V_per_m2": 2.75, "asymmetry": 0.01, "isotope": "2H", "quadrupole_coupling_size_MHz": 0.19, "highest_NQR_line_MHz": 0.143}, "H20": {"Vzz_1e21_V_per_m2": 2.82, "asymmetry": 0.03, "isotope": "2H", "quadrupole_coupling_size_MHz": 0.195, "highest_NQR_line_MHz": 0.147}, "H21": {"Vzz_1e21_V_per_m2": 2.76, "asymmetry": 0.01, "isotope": "2H", "quadrupole_coupling_size_MHz": 0.19, "highest_NQR_line_MHz": 0.143}, "H22": {"Vzz_1e21_V_per_m2": 2.81, "asymmetry": 0.04, "isotope": "2H", "quadrupole_coupling_size_MHz": 0.194, "highest_NQR_line_MHz": 0.148}, "H23": {"Vzz_1e21_V_per_m2": 2.7, "asymmetry": 0.02, "isotope": "2H", "quadrupole_coupling_size_MHz": 0.186, "highest_NQR_line_MHz": 0.141}, "H24": {"Vzz_1e21_V_per_m2": 2.66, "asymmetry": 0.02, "isotope": "2H", "quadrupole_coupling_size_MHz": 0.184, "highest_NQR_line_MHz": 0.139}, "O": {"Vzz_1e21_V_per_m2": 15.6, "asymmetry": 0.31, "Vzz_axis": "towards a neighbouring S", "isotope": "17O", "quadrupole_coupling_size_MHz": 9.68, "highest_NQR_line_MHz": 2.85}, "S1": {"Vzz_1e21_V_per_m2": -24.9, "asymmetry": 0.67, "isotope": "33S", "quadrupole_coupling_size_MHz": 41.7, "highest_NQR_line_MHz": 22.4}, "S2": {"Vzz_1e21_V_per_m2": -18.0, "asymmetry": 0.34, "isotope": "33S", "quadrupole_coupling_size_MHz": 30.2, "highest_NQR_line_MHz": 15.4}}}, "structure": {"cell": {"a": 7.872, "b": 6.598, "c": 12.738, "beta": 97.78}, "sites": [["C", "2a", 0.0534, 0, 0.3018], ["C", "2a", 0.0745, 0.8481, 0.3933], ["C", "2a", 0.1163, 0.6124, 0.6977], ["C", "2a", 0.1914, 0.4876, 0.0288], ["C", "2a", 0.2148, 0.1357, 0.3086], ["C", "2a", 0.2181, 0.3007, 0.3934], ["C", "2a", 0.2216, 0.3214, 0.951], ["C", "2a", 0.2612, 0.2281, 0.2043], ["C", "2a", 0.3386, 0.1527, 0.9991], ["C", "2a", 0.3912, 0.4067, 0.4136], ["C", "2a", 0.3818, 0.095, 0.6701], ["C", "2a", 0.4362, 0.3308, 0.2274], ["C", "2a", 0.4421, 0.496, 0.312], ["H", "2a", 0.0312, 0.2394, 0.6158], ["H", "2a", 0.0454, 0.9124, 0.2282], ["H", "2a", 0.0732, 0.9249, 0.4693], ["H", "2a", 0.1192, 0.6903, 0.6222], ["H", "2a", 0.0983, 0.2583, 0.9162], ["H", "2a", 0.1412, 0.7238, 0.7612], ["H", "2a", 0.0996, 0.5978, 0.9903], ["H", "2a", 0.118, 0.4126, 0.3687], ["H", "2a", 0.1944, 0.7638, 0.3968], ["H", "2a", 0.1869, 0.2322, 0.4664], ["H", "2a", 0.2221, 0.5038, 0.7069], ["H", "2a", 0.2826, 0.3872, 0.8866], ["H", "2a", 0.3077, 0.571, 0.0587], ["H", "2a", 0.324, 0.0344, 0.3332], ["H", "2a", 0.2844, 0.9876, 0.635], ["H", "2a", 0.3475, 0.0326, 0.9409], ["H", "2a", 0.3487, 0.6124, 0.2818], ["H", "2a", 0.3449, 0.1507, 0.7446], ["H", "2a", 0.3887, 0.5252, 0.4737], ["H", "2a", 0.382, 0.2247, 0.6168], ["H", "2a", 0.4687, 0.2054, 0.026], ["H", "2a", 0.4745, 0.3973, 0.1559], ["H", "2a", 0.4901, 0.2978, 0.4462], ["H", "2a", 0.4699, 0.7121, 0.7465], ["O", "2a", 0.4194, 0.8835, 0.1495], ["S", "2a", 0.0925, 0.3946, 0.1401], ["S", "2a", 0.2684, 0.0144, 0.109]], "relaxed_in": "r²SCAN+rVV10", "starting_structure": "a measured one from the Crystallography Open Database"}, "ground_state": {"method": "r²SCAN+rVV10", "program": "dft", "energy_above_hull_meV_per_atom": 85, "magnetic_order": "none"}, "notes_on_the_results": {"notes": ["By Löwdin's projections, O's p orbital along the axis of Vzz holds 1.38 electrons, and the two across it 1.80 each on average. These counts move charge from anions to cations, so they compare only between sites with like neighbours, and to about 0.03 electron. In our tests such counts followed large changes of a gradient, but not always those of about 10%.", "Where the asymmetry is near 1, Vzz's sign and axis say little.", "The remaining notes are on the crystal's structure and ground state.", "Its volume ends 5% smaller than in the measured structure from which it began. The calculation leaves out thermal and zero-point expansion."]}, "run_times": {"this_property": ["r²SCAN+rVV10 single point with electric field gradients (80 atoms, 60 k-points): 37 s on 16 vCPUs (Intel Xeon).", "r²SCAN+rVV10 single point (80 atoms, 60 k-points): 49 s on 16 vCPUs (Intel Xeon).", "Together these used 23 vCPU-minutes."]}}